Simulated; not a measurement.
{"formula": "Nb2CoRu5B2", "space_group": "P4/mbm", "property": "Mössbauer parameters", "of": {"nucleus": "99Ru"}, "method": {"name": "r²SCAN", "program": "dft", "known_error": "In our tests its isomer shifts missed 11 measured ones by 0.06 mm/s on average, of a range of 1.9."}, "notes": ["The parameters are for atoms at rest. Velocities are for the γ ray of 89.4 keV. The coupling is eQVzz, for the excited level's tabulated quadrupole moment Q of +231 mb (Stone, IAEA, INDC(NDS)-0833, 2021). A site's number counts its element's sites in the structure's order.", "The hyperfine field rests on the calculated magnetic order, leaves out its orbital and dipolar parts, which can be as large, and isn't given as a value. In our tests on two oxides, with parallel spins, it was 0.9 and 2.9 times the measured one.", "The isomer shift is against Ru metal, from the density at the nucleus by a straight line that is fitted to the measured shifts of 11 sites. Four of those are complex ions, which we calculated in salts of our own choice. We haven't compared this nucleus's calculated couplings with measured ones.", "The gradients are those of the magnetic state, whose order, uneven filling of the orbitals or slight distortion can give a site a gradient or an asymmetry that the structure's symmetry forbids.", "Where the asymmetry is near 1, the signs and Vzz's axis say little.", "The remaining notes are on the crystal's structure and ground state.", "r²SCAN can give a metal moments that are too large, or that the real one lacks, and can choose the wrong order."], "structure": {"cell": {"a": 9.229, "c": 2.97}, "sites": [["Nb", "4g", 0.1765, 0.6765, 0], ["Co", "2a", 0, 0, 0], ["Ru", "2c", 0, 0.5, 0.5], ["Ru", "8j", 0.0708, 0.214, 0.5], ["B", "4g", 0.375, 0.875, 0]], "relaxed_in": "r²SCAN", "starting_structure": "a calculated one from the Alexandria database"}, "values": {"sites": {"Ru1": {"isomer_shift_mm_per_s": -0.07, "quadrupole_coupling_mm_per_s": -0.32, "Vzz_1e21_V_per_m2": -4.17, "asymmetry": 0.96, "Vzz_axis": "at right angles to c", "contact_hyperfine_field_T": null}, "Ru2": {"isomer_shift_mm_per_s": -0.15, "quadrupole_coupling_mm_per_s": -0.14, "Vzz_1e21_V_per_m2": -1.78, "asymmetry": 0.45, "Vzz_axis": "at right angles to c", "contact_hyperfine_field_T": null}}, "mean_isomer_shift_mm_per_s": -0.13}, "ground_state": {"method": "r²SCAN", "program": "dft", "energy_above_hull_meV_per_atom": 0, "magnetic_order": "ferromagnetic"}, "notes_on_the_results": {"notes": ["At Ru1 the calculation gives a contact hyperfine field of −2.6 T, counted as positive along the crystal's net spin moment.", "At Ru2 the calculation gives a contact hyperfine field of −14.9 T, counted as positive along the crystal's net spin moment.", "By Löwdin's projections, Ru1's d orbitals hold 7.21 electrons, and dxy + dx²−y² − (dxz + dyz)/2 − dz² is +0.14, with z along the axis of Vzz; Ru2's d orbitals hold 7.30 electrons, and dxy + dx²−y² − (dxz + dyz)/2 − dz² is −0.07, with z along the axis of Vzz. These counts move charge from anions to cations, so they compare only between sites with like neighbours, and to about 0.03 electron. A positive imbalance makes Vzz more positive, but uneven p orbitals, which aren't counted, often outweigh it."]}, "run_times": {"this_property": ["r²SCAN single point with electric field gradients, 2 runs (20 atoms, spin-polarised): 31 s (352 k-points) and 2.3 min (700 k-points) on 16 vCPUs.", "r²SCAN single point (20 atoms, 352 k-points, spin-polarised): 2.2 min on 16 vCPUs (Intel Xeon).", "Together these used 80 vCPU-minutes."]}}